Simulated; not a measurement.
{"material": "amorphous Fe₆₁B₂₉Cu₁₀", "nominal_atomic_percent": {"B": 29.0, "Cu": 10.0, "Fe": 61.0}, "how_its_cells_were_made": "The learned potential PET-OMat-S 1.0 cooled 4 melts of about 100 atoms (starting temperature 2400 to 2700 K) at 66 to 75 K/ps, with its pressure corrected to DFT's, to 45% of their starting temperature, and then to 300 K in a few ps. VASP, in r²SCAN at one k-point, with collinear spin from a ferromagnetic start, then relaxed each glass's atoms and volume at 0 K. So fast a quench leaves more disorder than a real glass has, and the composition may really crystallise or unmix.", "cell": "Number 1 of 4. One cell's values scatter about the glass's.", "atoms_in_the_cell": {"B": 28, "Cu": 10, "Fe": 60}, "structure": {"method": "A learned potential's quench, relaxed in r²SCAN by VASP.", "cubic_cell_side_angstrom": 9.925, "positions_angstrom": {"B": [[6.05, 0.08, 8.47], [8.75, 2.31, 9.02], [8.72, 6.27, 3.4], [3.97, 6.56, 7.53], [4.18, 1.05, 5.87], [7.35, 0.8, 5.58], [1.69, 3.03, 2.23], [6.63, 2.51, 5.04], [6.32, 9.22, 0.21], [6.99, 2.44, 1.76], [1.43, 0.73, 6.48], [9.86, 7.89, 8.94], [0.84, 2.21, 5.58], [3.06, 9.22, 1.22], [3.02, 5.74, 8.84], [6.99, 5.13, 9.65], [8.27, 3.29, 2.59], [2.99, 2.1, 3.0], [8.01, 9.62, 0.76], [3.0, 4.21, 5.81], [3.86, 7.98, 6.47], [3.89, 9.37, 5.25], [8.51, 4.72, 6.62], [9.89, 4.92, 0.59], [3.8, 4.67, 0.32], [1.59, 5.5, 7.71], [3.19, 9.01, 9.38], [9.23, 8.34, 0.6]], "Cu": [[2.56, 6.25, 5.89], [2.58, 6.19, 3.16], [7.37, 8.94, 4.24], [6.47, 6.54, 3.79], [9.62, 8.03, 4.3], [4.3, 7.73, 4.16], [0.59, 5.86, 4.49], [4.55, 2.46, 8.73], [8.12, 6.42, 5.44], [8.19, 8.52, 6.45]], "Fe": [[5.59, 6.69, 6.25], [5.68, 3.78, 0.66], [6.54, 4.42, 5.8], [3.2, 7.04, 0.66], [0.4, 2.02, 7.7], [4.97, 5.87, 1.94], [7.02, 3.62, 8.13], [7.76, 1.6, 3.69], [3.76, 3.97, 2.59], [1.55, 0.89, 1.73], [6.24, 3.84, 3.34], [5.77, 9.28, 6.5], [3.76, 0.15, 2.92], [2.35, 0.91, 4.64], [7.96, 0.8, 7.63], [0.68, 2.83, 0.31], [7.8, 8.56, 8.83], [6.91, 1.46, 9.76], [4.93, 8.22, 8.58], [2.02, 4.86, 1.21], [1.34, 8.68, 0.35], [8.54, 2.62, 6.14], [0.78, 4.2, 6.34], [5.86, 1.83, 6.83], [5.09, 5.51, 8.9], [3.18, 2.53, 0.81], [9.64, 0.39, 9.55], [1.9, 8.52, 2.96], [4.56, 0.42, 0.26], [5.09, 1.95, 2.25], [9.55, 9.54, 2.41], [7.74, 7.84, 2.0], [4.43, 5.22, 4.5], [1.94, 3.6, 4.28], [0.07, 4.38, 2.52], [1.74, 8.63, 5.54], [8.86, 1.63, 1.42], [9.54, 0.47, 5.36], [9.86, 6.65, 7.2], [8.5, 4.27, 4.39], [4.55, 4.29, 7.02], [6.3, 7.0, 0.3], [9.52, 4.33, 8.4], [2.78, 2.37, 6.68], [5.55, 0.63, 4.41], [0.23, 6.81, 1.91], [2.27, 7.73, 8.05], [7.64, 5.35, 1.93], [8.66, 6.4, 9.8], [3.25, 9.85, 7.25], [4.45, 2.83, 4.82], [2.2, 1.01, 9.05], [7.31, 6.17, 7.81], [4.98, 8.37, 1.78], [0.42, 9.28, 7.54], [8.2, 3.7, 0.47], [6.63, 0.19, 2.16], [1.06, 6.22, 9.46], [0.12, 2.13, 3.57], [2.33, 3.74, 8.66]]}}, "density": {"method": "The volume that VASP's r²SCAN gave after the learned potential's quench.", "known_error": "Against 31 measured amorphous metals it was 3% high on average, and its root-mean-square error in a change was 9%.", "g_per_cm3": 7.28}}